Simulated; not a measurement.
{"formula": "Na2SrBiH", "space_group": "P4/mmm", "property": "refractive index and optical absorption", "method": {"name": "r²SCAN+rVV10 by independent particles, moved to HSE06's gap, without excitons, local fields, phonons or spin–orbit coupling", "program": "dft", "known_error": "In our tests on 54 crystals with direct gaps over 1.2 eV, it missed the refractive index measured below the gap by 3% on average, while Abbe numbers were about a quarter too high, and absorption near the edge was often only half the measured."}, "notes": ["If p, d or f levels of Bi form a band edge, spin–orbit coupling mixes them, which can shrink the spread between polarisations.", "The onsets share the error of HSE06's gap. In our tests on 56 compounds of Tl, Pb or Bi, HSE06 without spin–orbit coupling missed the measured gap by 0.5 eV on average, and was usually too wide.", "The remaining notes are on the crystal's structure and ground state.", "Without spin–orbit coupling, the gap in r²SCAN+rVV10 of a compound of Pb, Bi or Po can be far wider than the real one, as it is in PbTe and Bi₂Te₃.", "With spin–orbit coupling a gap in r²SCAN+rVV10 is usually too narrow, so it needn't be nearer the real one than the gap without."], "caution": "Some of these results are doubtful; see the notes after them.", "structure": {"cell": {"a": 4.847, "c": 5.194}, "sites": [["Na", "2e", 0, 0.5, 0.5], ["Sr", "1a", 0, 0, 0], ["Bi", "1c", 0.5, 0.5, 0], ["H", "1b", 0, 0, 0.5]], "relaxed_in": "r²SCAN+rVV10", "starting_structure": "a calculated one from the Alexandria database"}, "values": {"refractive_index_at_long_wavelengths": 2.84, "electronic_permittivity": 8.08, "refractive_index_at_589_nm": 3.52, "refractive_index_at_589_nm_by_polarisation": {"across c": 3.54, "along c": 3.5}, "birefringence_at_long_wavelengths": 0.19, "birefringence_at_589_nm": 0.04, "abbe_number": null, "onset_of_direct_absorption_at_1_per_μm_eV": 1.76, "onset_above_band_gap_eV": 1.06, "onset_of_direct_absorption_at_10_per_μm_eV": 2.11, "direct_absorption_at_589_nm_per_μm": 10, "efficiency_of_an_ideal_solar_cell_0.5_μm_thick_by_direct_absorption_percent": 7.5}, "ground_state": {"method": "r²SCAN+rVV10", "program": "dft", "energy_above_hull_meV_per_atom": 24, "magnetic_order": "none"}, "notes_on_the_results": {"notes": ["Every transition is moved up by 0.21 eV, which makes the least direct gap 1.76 eV, as in HSE06. The band gap in HSE06 is 0.70 eV, and without phonons nothing is absorbed between the two.", "The transition across r²SCAN+rVV10's least direct gap, at Γ, is allowed: its Kane energy 2|p|²/m is 5.21 eV, as a mean over polarisations (7.8 across c and 0.00 along c). That is summed over the 2 transitions within about 0.03 eV of the lowest.", "Some polarisation reaches 1 per μm at 1.76 eV, and at 2.28 eV all of them do, a spread of 0.53 eV. By axis, it is first reached at 1.76 eV across c and 2.28 eV along c.", "Up to 9 eV, the mean ε₂, smoothed by 0.1 eV, has a peak of 14 at 3.0 eV.", "Light of 589 nm lies above the direct gap, so the index there is the real part of a complex one, which we haven't tested and which can change fast with the wavelength. The mean index rises by 0.5476 from 656 to 486 nm, for an Abbe number of 4.6, which doesn't count, since the crystal absorbs at or near those wavelengths.", "Sunlight (AM1.5G) offers 60.8 mA/cm² above the band gap of 0.70 eV, of which a film 500 nm thick on a mirror, with no reflection at its front, absorbs 20.8 by direct transitions. With only the radiative loss of a perfect absorber with that gap, a film's efficiency would be 7.5%. With so indirect a gap a real film also absorbs with a phonon's help, as silicon does, and could be far more efficient.", "Spin–orbit coupling, which is left out, narrows the least direct gap by 0.59 eV, and may move the onsets by as much. A solar cell's efficiency could be far from this one."]}, "run_times": {"this_property": ["HSE06 single point (5 atoms, 128 k-points): 6 s on 16 vCPUs (Intel Xeon).", "r²SCAN+rVV10 single point with independent-particle optics (5 atoms, 250 k-points, 51 bands, k·p interpolation between the k-points): 27 s on 4 vCPUs (Intel Xeon).", "r²SCAN+rVV10 single point with independent-particle optics (5 atoms, 250 k-points, 1 k-point for the optics, 15 empty bands): 19 s on 4 vCPUs (Intel Xeon).", "Together these used 4.7 vCPU-minutes."]}}